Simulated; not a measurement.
{"formula": "Eu2O2(SO4)", "space_group": "C2/c", "property": "relaxed structure and ground state", "method": {"name": "rVV10", "program": "VASP 6.6.1", "in_general": "The crystal is relaxed with density functional theory in VASP, a plane-wave PAW code, using rVV10, a nonlocal van der Waals functional, with spin. DFT starts from a learned potential's guess (PET-MAD or PET-OMat) where that lies near the starting structure, and from the starting structure too where the guess goes far. A few collinear magnetic orders are tried wherever a moment survives, and the relaxation keeps the starting symmetry unless such an order lowers it. All this is at 0 K, for perfectly ordered crystals, without zero-point energy, spin–orbit coupling or a Hubbard U. VASP gives the energies, forces and stresses, and our own optimiser moves the atoms and the cell, with the stress corrected for the finite cutoff.", "caveats": ["The ground state's runs didn't search the filling of the open d or f shell, so a state of lower energy, perhaps with a gap, may have been missed."]}, "caution": "Some of these results are doubtful; see the notes after them.", "values": {"volume_Å3_per_atom": 12.77, "density_g_per_cm3": 6.24, "formation_energy_eV_per_atom": -2.534, "band_gap_eV": 0.0, "magnetic_order": "ferromagnetic", "net_spin_moment_μB_per_formula_unit": 12.0, "largest_atomic_spin_moment_μB": 6.02}, "structure": {"cell": {"a": 13.836, "b": 4.238, "c": 8.225, "beta": 107.57}, "sites": [["Eu", "8f", 0.1684, 0.0097, 0.0839], ["S", "4e", 0, 0.4469, 0.25], ["O", "8f", 0.0009, 0.237, 0.3985], ["O", "8f", 0.0935, 0.3554, 0.7959], ["O", "8f", 0.2453, 0.4817, 0.6225]], "relaxed_in": "rVV10", "starting_structure": "a measured one from the Crystallography Open Database", "before_relaxation": {"space_group": "C2/c", "cell": {"a": 13.67, "b": 4.193, "c": 8.139, "beta": 107.46}, "sites": [["Eu", "8f", 0.1698, 0.0046, 0.0847], ["S", "4e", 0, 0.4598, 0.25], ["O", "8f", 0.0003, 0.2309, 0.3951], ["O", "8f", 0.0925, 0.3553, 0.7958], ["O", "8f", 0.2461, 0.4889, 0.6237]]}}, "measured": ["Measured at an unlisted temperature: a = 13.670 Å, b = 4.193 Å, c = 8.139 Å and β = 107.46° (Zeitschrift für anorganische und allgemeine Chemie 628, 2171, 2002; COD 1531329). The relaxed volume is 3.3% larger. In the measured cell, the relaxed fractional coordinates put every atom within 0.06 Å of its measured place."], "notes_on_the_results": {"notes": ["Relaxed Eu₂O₂(SO₄): space group C2/c, 18 atoms in the primitive cell, 12.77 Å³ per atom, 6.24 g/cm³", "Neighbours: Eu has 8 O at 2.32 to 2.76 Å [1 more O at 3.19 Å]. S has 4 O (2 at 1.49 and 2 at 1.51 Å). O1 has 1 S at 1.51 Å and 2 Eu at 2.58 Å. O2 has 1 S at 1.49 Å and 2 Eu at 2.71 and 2.76 Å. O3 has 4 Eu at 2.32 to 2.38 Å. The shortest Eu–Eu distance is 3.61 Å.", "Formation energy: −2.534 eV per atom, from bcc Eu (space group Im-3m, antiferromagnetic in rVV10), orthorhombic S₈ (space group Fddd) and O₂ molecules.", "A moment of about 6 μB marks Eu as trivalent, or nearly so. The real trivalent ion has no moment in its ground state, since its orbital moment, which is left out here, cancels its spin. Functionals also tend to put its one empty majority-spin 4f level too low, which can make a gap far too narrow.", "Magnetism: undecided, since the lowest states are too close to rank with confidence. One has opposed spins and no net moment, and the results here are for another, which is ferromagnetic, with a net moment of 12.00 μB per formula unit (μ₀M = 1.217 T). The moments within atomic spheres, whose radii are about 0.4 of each atom's shortest bond and so grow with it, are Eu 6.02, O3 −0.22 μB.", "This is the lowest state found from 11 collinear starts. On the structure relaxed from parallel spins, rougher runs with fewer k-points give the states these energies in meV per Eu, by the share of Eu–Eu pairs that are opposed: parallel, 0; none at 3.61 Å, none at 3.65 Å and all at 4.44 Å, +1.7; half at 3.61 Å, half at 3.65 Å and half at 4.44 Å, +49; all at 3.61 Å, none at 3.65 Å and all at 4.44 Å, +59. With the full k-points, and relaxed only where that promised a gain, the best other state lies 0.9 meV per Eu higher. The list leaves out further states, from +59 up.", "Band gap (rVV10): none, as the valence and conduction bands overlap, by at least 0.10 eV. The density of states at the Fermi level, averaged over about 0.1 eV, is 0.98 per eV per atom. Its spin polarisation is 100%, in favour of the majority spin. It is a half-metal: the minority spin has a gap of 4.69 eV, with the Fermi level 1.11 eV above the gap's lower edge. But rVV10 puts europium's filled 4f states too high, which often closes a gap, and makes what is said of the two spins unreliable. The electrons here nearly fill whole bands, so the real crystal may well be a semiconductor."], "on_the_method": {"caveats": ["A moment of about 6 μB marks Eu as trivalent, or nearly so. The real trivalent ion has no moment in its ground state, since its orbital moment, which is left out here, cancels its spin. Functionals also tend to put its one empty majority-spin 4f level too low, which can make a gap far too narrow.", "The density of states at the Fermi level, averaged over about 0.1 eV, is 0.98 per eV per atom. Its spin polarisation is 100%, in favour of the majority spin. It is a half-metal: the minority spin has a gap of 4.69 eV, with the Fermi level 1.11 eV above the gap's lower edge. But rVV10 puts europium's filled 4f states too high, which often closes a gap, and makes what is said of the two spins unreliable."]}}, "run_times": {"this_calculation": ["VASP, rVV10 single point, 17 runs (spin-polarised): from 1.8 min (18 atoms, 24 k-points, light settings) to 65 min (18 atoms, 72 k-points, light settings) on 32 vCPUs, summing to 4.3 h.", "The learned potential PET-OMat, finite-difference Hessian to precondition DFT's relaxation (18 atoms): 12 s on 4 vCPUs (AMD EPYC).", "VASP, rVV10 relaxation (18 atoms, 108 k-points, spin-polarised, 4 steps): 16 min on 32 vCPUs (AMD EPYC).", "VASP, rVV10 single point with band energies (18 atoms, 240 k-points, bands at 213 k-points, spin-polarised): 23 min on 32 vCPUs (AMD EPYC).", "Together these used 159 vCPU-hours."]}}